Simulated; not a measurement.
{"material": "amorphous SiO₂/largely crystalline HfO₂ with an oxide layer of 75% Th and 25% Mg", "family": "dipole layers between amorphous silica and largely crystalline hafnia", "design": {"dopant": "Th", "codopant": "Mg", "share": 25}, "added_cations_1e14_per_cm2": {"Mg": 1.81, "Th": 5.44}, "method": "Learned potentials made this structure. NEP89 quenched the two films, and PET-MAD relaxed them, and then, with every mass set to 25 u, melted the middle of the stack at 5000 K, held it at 3200 K for 4.5 ps, cooled it to 1400 K in 9 ps and then to 100 K, and relaxed it. r²SCAN at 500 eV (PAW, Γ point, dipole correction) then relaxed it for up to 12 steps, towards 0.12 eV/Å. Atoms tagged 0 stayed where the potentials put them, and those tagged 2 moved as one body. The undoped stacks' and crystalline oxides' values were calculated beforehand in the DFT code, with the same PAW files. A threshold shift is the vacuum step of a blank, which is the same stack with a layer of HfO₂, less this stack's.", "check_against_measurements": "This method missed its check: for six elements, differences between mean shifts were 0.32 V off, where 0.25 was allowed and predicting no change gives 0.44. That supports a large change's direction, and not its size. The other quantities are unchecked. No measured shift was compared for Th.", "limits": "There is no silicon channel, gate metal or fixed charge, and the layer was put at the interface by hand. The potentials have no explicit long-range electrostatics. PET-MAD's energies favour large dipoles more than r²SCAN's do, so it probably exaggerates differences between layers. The slab's free faces can set its gap. The melt's height is fixed by an assumed volume for each oxide, which the added thickness mostly repeats.", "note": "This is one small glass. Its step scatters from glass to glass by 0.6 to 1.2 V, depending on the layer, so only the mean of many is a prediction. A state's shares are as the DFT code divides it among the atoms, and another division would give other shares.", "zero_of_the_shifts": "The blank only adds HfO₂ to HfO₂, which should shift nothing, yet its vacuum step lies 0.26 ± 0.05 V from that of the stack with no layer, for an unknown cause. So the zero of these shifts is unsure by about that much, and those from the blank were mostly more negative than the measured ones.", "threshold_shift_of_all_cells_V": {"mean": -0.426, "standard_error": 0.066, "cells": 126, "mean_from_the_stack_with_no_layer": -0.151}, "r2SCAN": {"vacuum_step_hafnia_less_silica_eV": -0.829, "slab_gap_eV": 4.152, "highest_filled_state_shares": {"Si": 0.01, "O": 0.93, "Hf": 0.02, "Th": 0.04, "Mg": 0.0}, "lowest_empty_state_shares": {"Si": 0.01, "O": 0.44, "Hf": 0.5, "Th": 0.05, "Mg": 0.0}, "threshold_shift_V": -0.412, "largest_force_left_eV_per_angstrom": 0.087, "dopants": {"Mg": {"effective_coordination_number": 3.96, "oxygen_bond_angstrom": 1.999, "share_of_its_oxygens_on_Si": 0.5, "share_of_its_oxygens_on_Hf": 0.33}, "Th": {"effective_coordination_number": 5.68, "oxygen_bond_angstrom": 2.335, "share_of_its_oxygens_on_Si": 0.45, "share_of_its_oxygens_on_Hf": 0.55}}, "Si_O_Si_bridges": 41, "oxygens_on_one_Si": 14, "O_O_bonds": 0}, "structure_from_the_learned_potentials": {"cell_angstrom": [10.5, 10.5, 29.0], "elements": "Si Si O O O O Si Si O Si Si Si O O Si O O O O O Si Si Si O Si Si O O Si Si O Si O O O O O Si Si O O O O O O O O O O O Si O Si O O O Si O O O Si O O O O O O O O Si Si O O O O O Hf Hf Hf O O O Hf O O O O O Hf O Hf O Hf O O O O Hf O O Hf O Hf Hf Hf O O Hf Hf O Hf O O O O O Hf O O O O O Hf Hf Hf O Hf O Hf O O O O O O Hf O O O O O Hf O Hf Th O O O O O O Mg O Th Th Mg O Th O O O O Th O O Th", "tags": "1110111010001000001010101001111100010000111001100100101001011110011001011121111112121222212121211222122211121122221211122121211222111122222211211111111111111111111111", "positions_angstrom": [[5.836, 3.566, 13.986], [8.179, 0.974, 9.016], [2.041, 5.776, 9.458], [2.651, 1.291, 7.055], [6.297, 2.323, 13.033], [7.541, 7.369, 12.64], [3.84, 8.875, 12.299], [8.625, 1.405, 5.946], [9.279, 7.163, 14.71], [2.862, 2.906, 6.986], [1.826, 6.92, 8.339], [10.411, 3.842, 5.896], [5.451, 6.593, 11.095], [6.499, 3.457, 7.219], [7.624, 4.631, 7.263], [4.256, 3.054, 6.064], [7.015, 5.874, 6.44], [8.949, 10.359, 5.523], [5.53, 8.997, 12.115], [7.37, 8.236, 5.398], [0.17, 0.132, 10.782], [3.783, 0.12, 7.093], [2.678, 4.324, 9.832], [3.461, 9.398, 6.062], [6.491, 7.761, 11.477], [7.291, 8.768, 8.604], [8.755, 1.414, 7.589], [9.41, 3.782, 10.791], [0.216, 3.172, 11.592], [7.941, 3.856, 10.081], [1.369, 8.125, 14.55], [5.349, 5.018, 11.457], [2.096, 7.242, 5.193], [6.136, 8.044, 7.714], [7.091, 1.838, 5.46], [1.538, 3.537, 10.689], [9.135, 4.276, 6.809], [0.604, 6.722, 5.68], [6.324, 7.329, 6.25], [3.176, 3.6, 8.444], [4.608, 3.107, 14.919], [3.331, 8.762, 10.776], [7.605, 2.296, 9.73], [7.843, 4.937, 8.827], [9.776, 2.42, 5.314], [7.319, 8.161, 10.118], [1.53, 8.374, 8.96], [1.421, 3.504, 6.479], [3.222, 7.095, 7.516], [0.213, 1.489, 11.73], [3.409, 7.758, 6.037], [8.639, 8.682, 7.645], [10.057, 0.72, 16.874], [4.869, 7.239, 5.529], [3.505, 7.506, 13.099], [10.0, 7.893, 5.415], [8.78, 8.806, 5.996], [1.578, 0.176, 9.972], [7.026, 10.352, 8.852], [6.756, 4.338, 11.043], [2.534, 6.927, 14.288], [5.316, 4.839, 13.062], [0.203, 3.571, 13.137], [5.224, 0.85, 6.868], [3.758, 9.966, 8.554], [1.916, 5.492, 13.977], [4.027, 4.446, 10.728], [0.204, 5.249, 5.059], [0.657, 6.54, 7.297], [2.577, 9.466, 9.558], [5.748, 2.313, 6.347], [9.364, 0.266, 9.864], [6.726, 1.457, 15.648], [2.522, 3.074, 16.816], [7.891, 2.607, 23.935], [3.154, 1.054, 18.476], [7.688, 6.268, 17.682], [1.962, 6.153, 18.326], [4.98, 7.961, 19.896], [6.327, 2.508, 20.333], [0.922, 8.072, 18.19], [2.641, 6.112, 23.929], [10.086, 7.944, 19.746], [10.333, 2.61, 23.878], [0.935, 9.641, 20.252], [7.893, 6.106, 23.93], [2.635, 9.611, 23.933], [10.287, 7.863, 21.921], [9.038, 7.859, 23.508], [7.088, 4.181, 14.851], [6.451, 9.607, 22.408], [0.904, 2.517, 20.282], [9.039, 0.856, 23.51], [0.986, 6.287, 20.177], [7.564, 4.354, 22.118], [6.313, 7.837, 18.364], [8.98, 2.705, 19.361], [3.785, 0.858, 23.508], [5.037, 0.857, 21.923], [7.566, 0.855, 22.122], [2.38, 2.958, 18.816], [5.038, 7.856, 21.921], [3.785, 7.86, 23.505], [3.787, 4.359, 23.51], [9.978, 0.969, 19.849], [6.304, 9.623, 20.27], [0.831, 4.35, 18.456], [1.202, 6.112, 22.402], [7.438, 9.559, 18.52], [5.768, 6.107, 20.336], [6.451, 6.106, 22.407], [7.565, 7.858, 22.12], [5.037, 4.358, 21.925], [10.288, 0.858, 21.922], [8.915, 9.666, 19.951], [10.334, 6.111, 23.875], [10.475, 7.775, 16.102], [8.931, 6.149, 19.558], [3.78, 9.678, 20.002], [2.315, 7.862, 22.114], [2.316, 0.862, 22.116], [3.486, 7.609, 18.531], [6.45, 2.604, 22.408], [5.23, 4.16, 19.713], [1.199, 9.612, 22.403], [0.622, 0.737, 18.147], [4.916, 1.021, 19.69], [10.329, 9.612, 23.877], [1.202, 2.61, 22.405], [2.64, 2.611, 23.934], [10.49, 9.924, 15.997], [3.787, 2.683, 20.231], [8.884, 8.098, 17.756], [6.56, 4.73, 18.243], [5.076, 9.607, 23.876], [9.038, 4.356, 23.505], [5.082, 2.607, 23.882], [5.084, 6.111, 23.881], [7.886, 9.608, 23.941], [2.316, 4.36, 22.118], [3.408, 4.815, 18.866], [9.94, 4.393, 19.829], [10.288, 4.356, 21.92], [2.346, 9.659, 18.6], [4.213, 1.384, 16.233], [6.725, 6.886, 15.998], [8.839, 4.875, 16.919], [0.986, 6.104, 16.549], [8.892, 10.106, 13.715], [5.262, 9.888, 14.955], [1.952, 1.683, 14.692], [7.582, 6.112, 14.407], [3.096, 10.102, 13.016], [7.566, 2.976, 16.992], [1.099, 3.807, 15.195], [9.24, 8.297, 13.025], [5.728, 10.429, 17.9], [4.876, 8.249, 16.375], [3.062, 9.673, 16.714], [3.456, 6.815, 15.616], [0.134, 9.396, 11.833], [5.285, 2.502, 18.01], [1.015, 0.006, 13.831], [9.906, 2.109, 16.08], [8.636, 0.566, 17.719], [6.862, 0.33, 13.716]]}, "structure_after_r2SCAN": {"cell_angstrom": [10.5, 10.5, 29.0], "elements": "Si Si O O O O Si Si O Si Si Si O O Si O O O O O Si Si Si O Si Si O O Si Si O Si O O O O O Si Si O O O O O O O O O O O Si O Si O O O Si O O O Si O O O O O O O O Si Si O O O O O Hf Hf Hf O O O Hf O O O O O Hf O Hf O Hf O O O O Hf O O Hf O Hf Hf Hf O O Hf Hf O Hf O O O O O Hf O O O O O Hf Hf Hf O Hf O Hf O O O O O O Hf O O O O O Hf O Hf Th O O O O O O Mg O Th Th Mg O Th O O O O Th O O Th", "tags": "1110111010001000001010101001111100010000111001100100101001011110011001011121111112121222212121211222122211121122221211122121211222111122222211211111111111111111111111", "positions_angstrom": [[5.892, 3.98, 13.913], [8.165, 0.995, 9.02], [2.025, 5.788, 9.448], [2.651, 1.291, 7.055], [6.26, 2.726, 12.941], [7.548, 7.6, 12.612], [3.924, 9.146, 12.335], [8.625, 1.405, 5.946], [9.325, 7.618, 14.597], [2.862, 2.906, 6.986], [1.826, 6.92, 8.339], [10.411, 3.842, 5.896], [5.452, 6.794, 10.988], [6.499, 3.457, 7.219], [7.624, 4.631, 7.263], [4.256, 3.054, 6.064], [7.015, 5.874, 6.44], [8.949, 10.359, 5.523], [5.576, 9.227, 11.996], [7.37, 8.236, 5.398], [0.204, 0.227, 10.744], [3.783, 0.12, 7.093], [2.718, 4.369, 9.81], [3.461, 9.398, 6.062], [6.5, 7.933, 11.445], [7.291, 8.768, 8.604], [8.755, 1.414, 7.589], [9.418, 3.844, 10.761], [0.252, 3.288, 11.541], [7.931, 3.896, 10.092], [1.461, 8.568, 14.553], [5.368, 5.222, 11.376], [2.096, 7.242, 5.193], [6.136, 8.044, 7.714], [7.091, 1.838, 5.46], [1.588, 3.578, 10.654], [9.135, 4.276, 6.809], [0.604, 6.722, 5.68], [6.324, 7.329, 6.25], [3.176, 3.6, 8.444], [4.698, 3.624, 14.918], [3.272, 8.804, 10.885], [7.591, 2.327, 9.741], [7.843, 4.937, 8.827], [9.776, 2.42, 5.314], [7.407, 8.211, 10.111], [1.558, 8.372, 8.98], [1.421, 3.504, 6.479], [3.222, 7.095, 7.516], [0.25, 1.616, 11.648], [3.409, 7.758, 6.037], [8.639, 8.682, 7.645], [10.144, 1.239, 16.753], [4.869, 7.239, 5.529], [3.769, 7.972, 13.488], [10.0, 7.893, 5.415], [8.78, 8.806, 5.996], [1.592, 0.231, 9.899], [7.026, 10.352, 8.852], [6.765, 4.492, 11.008], [2.56, 7.317, 14.439], [5.303, 5.199, 12.978], [0.29, 3.749, 13.061], [5.224, 0.85, 6.868], [3.758, 9.966, 8.554], [2.013, 5.926, 13.911], [4.075, 4.575, 10.66], [0.204, 5.249, 5.059], [0.657, 6.54, 7.297], [2.585, 9.478, 9.591], [5.748, 2.313, 6.347], [9.364, 0.316, 9.866], [6.852, 1.926, 15.492], [2.606, 3.576, 16.688], [8.028, 3.178, 23.78], [3.243, 1.582, 18.359], [7.758, 6.773, 17.583], [2.12, 6.696, 17.991], [5.105, 8.522, 19.747], [6.454, 3.075, 20.173], [1.047, 8.597, 17.997], [2.778, 6.683, 23.773], [10.247, 8.465, 19.597], [10.469, 3.181, 23.723], [1.085, 10.176, 20.101], [8.03, 6.677, 23.775], [2.771, 10.182, 23.777], [10.423, 8.434, 21.766], [9.174, 8.43, 23.352], [7.187, 4.6, 14.697], [6.587, 10.178, 22.252], [1.035, 3.083, 20.13], [9.175, 1.427, 23.355], [1.125, 6.838, 19.993], [7.7, 4.925, 21.963], [6.383, 8.413, 18.16], [9.126, 3.27, 19.221], [3.921, 1.429, 23.353], [5.173, 1.428, 21.768], [7.703, 1.426, 21.966], [2.519, 3.521, 18.69], [5.174, 8.427, 21.766], [3.921, 8.431, 23.35], [3.924, 4.93, 23.354], [10.092, 1.525, 19.701], [6.454, 10.158, 20.133], [0.979, 4.903, 18.281], [1.338, 6.683, 22.246], [7.549, 10.106, 18.388], [5.929, 6.678, 20.174], [6.588, 6.677, 22.251], [7.702, 8.429, 21.964], [5.173, 4.928, 21.77], [10.425, 1.429, 21.767], [9.064, 10.207, 19.789], [10.47, 6.682, 23.72], [10.445, 8.272, 16.019], [9.058, 6.692, 19.395], [3.928, 10.242, 19.884], [2.451, 8.434, 21.958], [2.453, 1.432, 21.961], [3.588, 8.181, 18.439], [6.587, 3.175, 22.253], [5.32, 4.723, 19.571], [1.335, 10.183, 22.247], [0.723, 1.25, 18.001], [5.038, 1.582, 19.548], [10.466, 10.183, 23.722], [1.338, 3.182, 22.249], [2.776, 3.182, 23.778], [10.523, 10.442, 15.864], [3.897, 3.244, 20.119], [8.959, 8.624, 17.598], [6.637, 5.249, 18.107], [5.212, 10.178, 23.72], [9.175, 4.927, 23.35], [5.218, 3.178, 23.726], [5.22, 6.682, 23.726], [8.023, 10.178, 23.785], [2.452, 4.931, 21.963], [3.537, 5.375, 18.688], [10.11, 4.958, 19.666], [10.424, 4.928, 21.764], [2.482, 10.176, 18.492], [4.238, 1.854, 16.124], [6.748, 7.322, 15.873], [8.846, 5.39, 16.745], [0.852, 6.557, 16.396], [8.941, 10.489, 13.564], [5.372, 10.308, 14.862], [2.092, 2.039, 14.68], [7.686, 6.509, 14.367], [3.2, 10.465, 12.875], [7.592, 3.465, 16.88], [1.154, 4.213, 15.126], [9.247, 8.65, 12.915], [5.87, 11.037, 17.806], [4.929, 8.652, 16.197], [3.204, 10.171, 16.582], [3.269, 7.13, 15.93], [0.217, 9.531, 11.818], [5.321, 3.069, 17.882], [1.147, 0.385, 13.758], [9.997, 2.635, 15.97], [8.73, 1.127, 17.598], [6.936, 0.765, 13.604]]}, "run_times": ["melt and quench of 2 cells with the learned potential PET-MAD, 64 runs (166 atoms): 3,061 to 6,061 s each on 4 vCPUs (AMD EPYC, Intel Xeon).", "r²SCAN relaxation, 127 runs (166 atoms): 162 to 914 s each on 16 vCPUs (AMD EPYC, Intel Xeon).", "HSE06 single point, 4 runs (166 atoms): 492 to 948 s each on 16 vCPUs (AMD EPYC, Intel Xeon)."]}